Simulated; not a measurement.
{"formula": "Sc5Mg4Cu", "space_group": "P4/mmm", "property": "magnetic ordering temperature, exchange couplings and magnons", "method": {"name": "r²SCAN linear response, with a classical Monte Carlo", "program": "The DFT code and UppASD 6.0.2"}, "notes": ["The spins are turned slightly, with all the electrons free to relax, and the energy is mapped on E = −Σ J e·e over pairs of unit vectors, so a positive J favours parallel spins.", "The model leaves out anisotropy, which can hold a collinear order against a small gain.", "The Curie–Weiss temperature is much rougher than an ordering temperature, and can have the wrong sign where couplings compete.", "A coupling's neighbours are the number of such pairs that an atom of its first site has, on average.", "An element's sites are numbered as they come in the structure."], "caution": "Some of these results are doubtful; see the notes after them.", "values": {"curie_temperature_K": null, "mean_field_temperature_K": 70, "curie_weiss_temperature_K": 62, "model_keeps_the_order": false, "magnon_bandwidth_meV": null, "mean_spins_with_what_they_induce_μB": {"Sc1": 0.36, "Sc2": 0.42}, "chief_couplings": [{"pair": "Sc1–Sc1", "distance_Å": 3.41, "neighbours": 4, "J_meV": 3.16}, {"pair": "Sc1–Sc1", "distance_Å": 4.82, "neighbours": 4, "J_meV": -1.36}, {"pair": "Sc2–Sc2", "distance_Å": 3.41, "neighbours": 4, "J_meV": 4.62}, {"pair": "Sc2–Sc2", "distance_Å": 4.82, "neighbours": 4, "J_meV": -1.37}, {"pair": "Sc2–Sc2", "distance_Å": 7.62, "neighbours": 8, "J_meV": 0.47}, {"pair": "Sc2–Sc2", "distance_Å": 7.89, "neighbours": 1, "J_meV": -0.52}, {"pair": "Sc2–Sc2", "distance_Å": 12.98, "neighbours": 4, "J_meV": 0.11}, {"pair": "Sc1–Sc2", "distance_Å": 3.95, "neighbours": 2, "J_meV": -0.1}, {"pair": "Sc1–Sc2", "distance_Å": 5.21, "neighbours": 8, "J_meV": -1.08}]}, "structure": {"cell": {"a": 3.406, "c": 18.941}, "sites": [["Sc", "1a", 0, 0, 0], ["Sc", "2g", 0, 0, 0.2084], ["Sc", "2g", 0, 0, 0.4201], ["Mg", "2h", 0.5, 0.5, 0.1041], ["Mg", "2h", 0.5, 0.5, 0.3122], ["Cu", "1d", 0.5, 0.5, 0.5]], "relaxed_in": "r²SCAN", "starting_structure": "a calculated one from the Alexandria database"}, "ground_state": {"method": "r²SCAN", "program": "dft", "energy_above_hull_meV_per_atom": 17, "magnetic_order": "ferromagnetic", "kind_of_order_is_decided_in_this_method": false}, "notes_on_the_results": {"notes": ["No d or f shell in it has a moment of over 0.25 μB, so the model takes the atoms with the largest moments for its spins. Such moments needn't act as rigid spins, so its temperatures may be far off.", "In this calculation it is a metal.", "All of one atom's couplings add up to: Sc1 +10.4, Sc2 +18.1 meV. The model fades them out between 12 and 24 Å, and each sum is of the faded ones, though the chief couplings are given whole. Couplings that aren't listed change these sums markedly.", "Cooled in UppASD, the model ends in another collinear order, 0.02 meV per spin below this order. That gain is 0.2% of the cooled state's energy. In that state the Sc2–Sc2 pairs at 12.98 Å that are parallel in this order have a mean cosine of −1.00, and the Sc1–Sc2 pairs at 16.47 Å that are parallel in this order have a mean cosine of −1.00.", "In a classical Monte Carlo (UppASD) the cooled state orders at 42 K, against 70 K in mean field. Since that state isn't the collinear order that was calculated, only the mean-field figure, which is nearly the same for both, is given as a value. In one direction its order has next to no stiffness, since its layers or chains are hardly coupled or since couplings cancel, and a lone layer or chain of such spins never quite orders. So the Monte Carlo's figure is only an estimate: the temperature at which the order spreads across the finite sample that was simulated, or across one of its layers. Whether and where the real crystal orders would depend on its anisotropy and on quantum fluctuations, which are left out.", "The response is on a k-mesh of 400 points, with a smearing of 0.1 eV.", "A metal's distant couplings converge slowly. In our test on 142 metals of up to 16 atoms, by the force theorem, a k-mesh 1.5 times as fine, with the couplings faded out by 36 Å, changed the mean-field temperature by a median 1%. It changed those stiffnesses and magnon speeds that we would give as values by a median 3%, and one in ten by over 14%, and it reversed the order's stability against small turns in 9 of the metals.", "The remaining notes are on the crystal's structure and ground state.", "The magnetic order is undecided, since the lowest states are too close to rank with confidence. DFT often gives a metal weak moments that the real one lacks, so this one's may not be real."]}, "run_times": {"this_property": ["r²SCAN single point (10 atoms, 64 k-points, spin-polarised, light settings): 12 s on 4 vCPUs (AMD EPYC).", "r²SCAN single point with exchange couplings (10 atoms, 400 k-points, spin-polarised): 9.6 min on 16 vCPUs (Intel Xeon).", "UppASD, classical Heisenberg Monte Carlo temperature scan with the model's ground state and spin waves (3 spins and 1,173 couplings per cell, supercells of some thousands of spins): 16 min on 2 vCPUs (AMD EPYC).", "Together these used 3.1 vCPU-hours."]}}